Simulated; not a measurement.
{"series": "Wet etching by water, with 1 further water molecule: Si–NH₂, with NH₂ or OH on the centre", "what_changes": "the number of OH groups on the centre", "about": "These values are gathered from the members' own records, and the series may have further members that aren't given here. A pair of members is compared in the methods that have both. The methods disagree on it if two put it in opposite orders, each by more than any stated margin, and it's otherwise too close to tell if one is within that margin. Signs are counted likewise. A percentage is null where the mean size is within the margin. Agreement between methods doesn't show that they're right.", "quantities": [{"quantity": "the free-energy barrier at 25 °C, in kJ/mol, as the largest rise from the separate reactants, their complex or an intermediate", "methods_and_checks": ["Each cluster is a free molecule, whose name gives the bond that breaks after a dash, or as atoms 1 and 2 of its SMILES, and one step's rate isn't a film's etch rate. The functionals' values are def2-TZVPD single points by PySCF 2.15.1, in SMD water unless another continuum is named, on B3LYP-D4's structures, which a learned potential proposed, and with B3LYP-D4's vibrations. Any CCSD(T) is Psi4 1.11's DLPNO, with MP2's correction to the basis limit and ωB97M-V's solvation. The separate reactants are the cluster alone, and the etchant with its waters, each at 1 mol/L but for water, which is pure. Every method's barrier is along the path whose top is the lowest found by ωB97M-V, though it may start from a minimum beside that path, and every method's highest free energy is on that same path, which needn't be the lowest by the other methods. These calculations missed their check against measurements. ωB97M-V's barriers are 13 kJ/mol (17%) off on average for molecules in water, and order 49 of 53 clearly different pairs rightly, but its differences are about as far off as the measured ones are large. Against films' etch rates it's 27 kJ/mol (30%) off for Si, Ge and their compounds, and 44 (54%) too low for metals' oxides. It orders only 24 of 35 clear pairs of films rightly, and wrongly makes nitride faster than silica in dilute HF, and Ge slower than Si in H₂O₂."], "members": [{"member": "Si(NH₂)₃–NH₂", "note": "Associative.", "ωB97M-V": 89.7, "PBE0-D3(BJ)": 83.7, "r²SCAN-D4": 75.8, "LC-ωPBE-D3(BJ)": 87.2, "CCSD(T)": 98.2, "ωB97M-V in C-PCM": 95.3}, {"member": "Si(OH)₃–NH₂", "note": "Associative.", "ωB97M-V": 67.7, "PBE0-D3(BJ)": 59.2, "r²SCAN-D4": 47.7, "LC-ωPBE-D3(BJ)": 64.4, "CCSD(T)": 76.0, "ωB97M-V in C-PCM": 72.3}], "agreement": {"margin": 4.0, "all methods": {"on_each_member's_sign": {"agree": 2, "disagree": 0}, "on_each_pair's_order": {"agree": 1, "disagree": 0}}, "PBE0-D3(BJ) against ωB97M-V": {"on_each_member's_sign": {"agree": 2, "disagree": 0}, "on_each_pair's_order": {"agree": 1, "disagree": 0}, "mean_difference": -7.25, "mean_absolute_difference_as_percent_of_the_mean_size": 9.2, "mean_absolute_difference_in_changes_between_members_as_percent_of_their_mean_size": 11.4}, "r²SCAN-D4 against ωB97M-V": {"on_each_member's_sign": {"agree": 2, "disagree": 0}, "on_each_pair's_order": {"agree": 1, "disagree": 0}, "mean_difference": -17.0, "mean_absolute_difference_as_percent_of_the_mean_size": 21.5, "mean_absolute_difference_in_changes_between_members_as_percent_of_their_mean_size": 27.7}, "LC-ωPBE-D3(BJ) against ωB97M-V": {"on_each_member's_sign": {"agree": 2, "disagree": 0}, "on_each_pair's_order": {"agree": 1, "disagree": 0}, "mean_difference": -2.9, "mean_absolute_difference_as_percent_of_the_mean_size": 3.7, "mean_absolute_difference_in_changes_between_members_as_percent_of_their_mean_size": 3.6}, "CCSD(T) against ωB97M-V": {"on_each_member's_sign": {"agree": 2, "disagree": 0}, "on_each_pair's_order": {"agree": 1, "disagree": 0}, "mean_difference": 8.4, "mean_absolute_difference_as_percent_of_the_mean_size": 10.7, "mean_absolute_difference_in_changes_between_members_as_percent_of_their_mean_size": 0.9}, "ωB97M-V in C-PCM against ωB97M-V": {"on_each_member's_sign": {"agree": 2, "disagree": 0}, "on_each_pair's_order": {"agree": 1, "disagree": 0}, "mean_difference": 5.1, "mean_absolute_difference_as_percent_of_the_mean_size": 6.5, "mean_absolute_difference_in_changes_between_members_as_percent_of_their_mean_size": 4.5}}}, {"quantity": "the path's highest free energy above the separate reactants at 25 °C, in kJ/mol", "methods_and_checks": ["Each cluster is a free molecule, whose name gives the bond that breaks after a dash, or as atoms 1 and 2 of its SMILES, and one step's rate isn't a film's etch rate. The functionals' values are def2-TZVPD single points by PySCF 2.15.1, in SMD water unless another continuum is named, on B3LYP-D4's structures, which a learned potential proposed, and with B3LYP-D4's vibrations. Any CCSD(T) is Psi4 1.11's DLPNO, with MP2's correction to the basis limit and ωB97M-V's solvation. The separate reactants are the cluster alone, and the etchant with its waters, each at 1 mol/L but for water, which is pure. Every method's barrier is along the path whose top is the lowest found by ωB97M-V, though it may start from a minimum beside that path, and every method's highest free energy is on that same path, which needn't be the lowest by the other methods. These calculations missed their check against measurements. ωB97M-V's barriers are 13 kJ/mol (17%) off on average for molecules in water, and order 49 of 53 clearly different pairs rightly, but its differences are about as far off as the measured ones are large. Against films' etch rates it's 27 kJ/mol (30%) off for Si, Ge and their compounds, and 44 (54%) too low for metals' oxides. It orders only 24 of 35 clear pairs of films rightly, and wrongly makes nitride faster than silica in dilute HF, and Ge slower than Si in H₂O₂."], "members": [{"member": "Si(NH₂)₃–NH₂", "ωB97M-V": 89.7, "PBE0-D3(BJ)": 83.7, "r²SCAN-D4": 75.8, "LC-ωPBE-D3(BJ)": 87.2, "CCSD(T)": 98.2, "ωB97M-V in C-PCM": 95.3}, {"member": "Si(OH)₃–NH₂", "ωB97M-V": 67.7, "PBE0-D3(BJ)": 59.2, "r²SCAN-D4": 47.7, "LC-ωPBE-D3(BJ)": 64.4, "CCSD(T)": 76.0, "ωB97M-V in C-PCM": 72.3}], "agreement": {"margin": 4.0, "all methods": {"on_each_member's_sign": {"agree": 2, "disagree": 0}, "on_each_pair's_order": {"agree": 1, "disagree": 0}}, "PBE0-D3(BJ) against ωB97M-V": {"on_each_member's_sign": {"agree": 2, "disagree": 0}, "on_each_pair's_order": {"agree": 1, "disagree": 0}, "mean_difference": -7.25, "mean_absolute_difference_as_percent_of_the_mean_size": 9.2, "mean_absolute_difference_in_changes_between_members_as_percent_of_their_mean_size": 11.4}, "r²SCAN-D4 against ωB97M-V": {"on_each_member's_sign": {"agree": 2, "disagree": 0}, "on_each_pair's_order": {"agree": 1, "disagree": 0}, "mean_difference": -17.0, "mean_absolute_difference_as_percent_of_the_mean_size": 21.5, "mean_absolute_difference_in_changes_between_members_as_percent_of_their_mean_size": 27.7}, "LC-ωPBE-D3(BJ) against ωB97M-V": {"on_each_member's_sign": {"agree": 2, "disagree": 0}, "on_each_pair's_order": {"agree": 1, "disagree": 0}, "mean_difference": -2.9, "mean_absolute_difference_as_percent_of_the_mean_size": 3.7, "mean_absolute_difference_in_changes_between_members_as_percent_of_their_mean_size": 3.6}, "CCSD(T) against ωB97M-V": {"on_each_member's_sign": {"agree": 2, "disagree": 0}, "on_each_pair's_order": {"agree": 1, "disagree": 0}, "mean_difference": 8.4, "mean_absolute_difference_as_percent_of_the_mean_size": 10.7, "mean_absolute_difference_in_changes_between_members_as_percent_of_their_mean_size": 0.9}, "ωB97M-V in C-PCM against ωB97M-V": {"on_each_member's_sign": {"agree": 2, "disagree": 0}, "on_each_pair's_order": {"agree": 1, "disagree": 0}, "mean_difference": 5.1, "mean_absolute_difference_as_percent_of_the_mean_size": 6.5, "mean_absolute_difference_in_changes_between_members_as_percent_of_their_mean_size": 4.5}}}, {"quantity": "the free energy of the whole reaction with the neutral reagent, between separate molecules with no explicit water at 25 °C, in kJ/mol", "methods_and_checks": ["Each cluster is a free molecule, whose name gives the bond that breaks after a dash, or as atoms 1 and 2 of its SMILES, and one step's rate isn't a film's etch rate. The functionals' values are def2-TZVPD single points by PySCF 2.15.1, in SMD water unless another continuum is named, on B3LYP-D4's structures, which a learned potential proposed, and with B3LYP-D4's vibrations. Any CCSD(T) is Psi4 1.11's DLPNO, with MP2's correction to the basis limit and ωB97M-V's solvation. The separate reactants are the cluster alone, and the etchant with its waters, each at 1 mol/L but for water, which is pure.", "Against eight measured equilibria, ωB97M-V's net reactions are 28 kJ/mol (109%) too favourable for the four in which HF replaces a borate's OH, and 6 (47%) off on average for the rest."], "members": [{"member": "Si(NH₂)₃–NH₂", "ωB97M-V": -51.2, "PBE0-D3(BJ)": -48.8, "r²SCAN-D4": -53.6, "LC-ωPBE-D3(BJ)": -48.7, "CCSD(T)": -50.5, "ωB97M-V in C-PCM": -54.9}, {"member": "Si(OH)₃–NH₂", "ωB97M-V": -44.4, "PBE0-D3(BJ)": -42.2, "r²SCAN-D4": -47.3, "LC-ωPBE-D3(BJ)": -41.1, "CCSD(T)": -44.9, "ωB97M-V in C-PCM": -50.0}], "agreement": {"margin": 4.0, "all methods": {"on_each_member's_sign": {"agree": 2, "disagree": 0}, "on_each_pair's_order": {"agree": 1, "disagree": 0}}, "PBE0-D3(BJ) against ωB97M-V": {"on_each_member's_sign": {"agree": 2, "disagree": 0}, "on_each_pair's_order": {"agree": 1, "disagree": 0}, "mean_difference": 2.3, "mean_absolute_difference_as_percent_of_the_mean_size": 4.8, "mean_absolute_difference_in_changes_between_members_as_percent_of_their_mean_size": 2.9}, "r²SCAN-D4 against ωB97M-V": {"on_each_member's_sign": {"agree": 2, "disagree": 0}, "on_each_pair's_order": {"agree": 1, "disagree": 0}, "mean_difference": -2.65, "mean_absolute_difference_as_percent_of_the_mean_size": 5.5, "mean_absolute_difference_in_changes_between_members_as_percent_of_their_mean_size": 7.4}, "LC-ωPBE-D3(BJ) against ωB97M-V": {"on_each_member's_sign": {"agree": 2, "disagree": 0}, "on_each_pair's_order": {"agree": 1, "disagree": 0}, "mean_difference": 2.9, "mean_absolute_difference_as_percent_of_the_mean_size": 6.1, "mean_absolute_difference_in_changes_between_members_as_percent_of_their_mean_size": 11.8}, "CCSD(T) against ωB97M-V": {"on_each_member's_sign": {"agree": 2, "disagree": 0}, "on_each_pair's_order": {"agree": 1, "disagree": 0}, "mean_difference": 0.1, "mean_absolute_difference_as_percent_of_the_mean_size": 1.3, "mean_absolute_difference_in_changes_between_members_as_percent_of_their_mean_size": 17.6}, "ωB97M-V in C-PCM against ωB97M-V": {"on_each_member's_sign": {"agree": 2, "disagree": 0}, "on_each_pair's_order": {"agree": 1, "disagree": 0}, "mean_difference": -4.65, "mean_absolute_difference_as_percent_of_the_mean_size": 9.7, "mean_absolute_difference_in_changes_between_members_as_percent_of_their_mean_size": 27.9}}}]}